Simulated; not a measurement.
{"material": "amorphous Si₆₃Al₃₇ oxynitride with 24% N", "nominal_atomic_percent": {"Al": 14.12, "N": 14.84, "O": 47.0, "Si": 24.04}, "how_its_cells_were_made": "The learned potential PET-MAD-S 1.6 cooled 6 melts of about 101 atoms (starting temperature 3500 to 4300 K) at 78 to 96 K/ps, with its pressure corrected to DFT's, to 45% of their starting temperature, and then to 300 K in a few ps. VASP, in r²SCAN+rVV10 without spin, then relaxed each glass's atoms and volume at 0 K. Springs kept the hot anions from pairing. So fast a quench leaves more disorder than a real glass has, and the composition may really crystallise or unmix.", "cell": "Number 6 of 6. One cell's values scatter about the glass's.", "atoms_in_the_cell": {"Al": 15, "N": 15, "O": 48, "Si": 24}, "structure": {"method": "A learned potential's quench, last relaxed in r²SCAN+rVV10 by our DFT code.", "cubic_cell_side_angstrom": 10.992, "positions_angstrom": {"Al": [[0.46, 10.61, 2.77], [6.91, 2.09, 5.42], [1.62, 9.94, 10.96], [5.15, 4.48, 3.66], [0.52, 1.11, 8.35], [0.93, 7.11, 9.95], [9.85, 2.16, 6.62], [4.93, 4.53, 10.39], [4.03, 8.5, 7.25], [5.35, 7.78, 4.97], [0.47, 10.61, 5.37], [9.06, 1.12, 3.71], [6.17, 6.98, 9.99], [3.51, 10.79, 1.77], [8.71, 0.41, 9.18]], "N": [[5.44, 8.19, 0.14], [5.84, 0.65, 5.9], [7.2, 0.68, 3.76], [6.62, 5.43, 0.04], [10.19, 6.55, 10.66], [0.6, 5.3, 8.95], [0.55, 1.1, 6.49], [8.35, 8.44, 0.87], [9.45, 9.93, 8.34], [10.84, 9.27, 10.86], [8.61, 4.65, 9.06], [8.96, 0.34, 0.0], [5.66, 7.68, 6.75], [7.3, 5.51, 6.77], [6.1, 3.34, 9.64]], "O": [[6.24, 9.15, 4.41], [1.07, 10.73, 9.26], [4.59, 4.83, 6.86], [8.17, 10.31, 5.9], [10.59, 9.31, 6.0], [6.32, 4.47, 2.45], [4.28, 8.85, 8.93], [1.55, 5.6, 1.12], [1.8, 3.23, 2.28], [6.03, 3.65, 5.04], [3.14, 4.51, 8.85], [10.65, 7.23, 2.16], [4.73, 1.59, 8.07], [3.72, 9.4, 2.73], [3.76, 4.25, 0.64], [10.73, 0.57, 4.07], [8.5, 3.14, 0.09], [9.83, 1.64, 8.39], [9.64, 3.88, 6.76], [3.25, 1.66, 6.06], [7.19, 2.88, 7.26], [1.55, 3.34, 10.59], [3.49, 10.27, 0.05], [7.39, 7.34, 8.87], [8.73, 1.95, 5.29], [0.91, 5.27, 3.62], [1.51, 2.71, 8.01], [6.87, 1.57, 1.24], [5.52, 6.0, 4.62], [3.03, 6.98, 7.53], [3.6, 8.17, 5.04], [0.57, 8.13, 8.57], [2.07, 7.48, 2.98], [8.52, 7.86, 6.64], [8.59, 5.81, 1.77], [3.67, 10.22, 6.83], [9.32, 1.95, 2.24], [2.37, 8.15, 10.67], [4.87, 6.0, 9.29], [1.44, 3.26, 5.12], [1.68, 10.88, 1.55], [6.39, 10.03, 1.8], [6.45, 7.18, 2.28], [1.54, 9.82, 4.12], [9.91, 10.1, 2.23], [4.65, 0.94, 2.38], [3.47, 4.36, 3.83], [7.1, 0.84, 8.85]], "Si": [[2.2, 4.07, 0.93], [6.23, 0.57, 2.33], [8.24, 4.27, 7.42], [7.17, 7.21, 7.29], [1.93, 4.01, 3.74], [1.63, 4.01, 9.09], [5.9, 5.08, 5.96], [6.97, 5.72, 1.71], [9.45, 9.84, 0.7], [10.03, 5.39, 9.53], [6.64, 8.53, 1.32], [10.82, 9.41, 9.15], [3.88, 5.74, 8.0], [6.78, 10.52, 5.03], [1.8, 2.23, 6.3], [6.21, 2.1, 8.51], [7.48, 4.1, 10.28], [9.41, 7.05, 1.1], [4.0, 8.79, 10.46], [2.76, 8.7, 3.78], [1.01, 6.4, 2.47], [9.17, 9.32, 6.74], [4.4, 0.65, 6.75], [8.46, 1.72, 0.91]]}}, "density": {"method": "The volume that VASP's r²SCAN+rVV10 gave after the learned potential's quench.", "known_error": "It was 4% from the measured density (root mean square) in 45 oxide glasses and dense films.", "g_per_cm3": 2.57}, "thermal_conductivity": {"method": "Calculated by the harmonic theory of Allen and Feldman, in r²SCAN+rVV10 without spin, by our plane-wave PAW DFT code. That relaxed the cell's atoms again at its volume, to 0.003 eV/Å, and found its force constants by perturbation theory, at 500 eV and Γ. They were interpolated to 4×4×4 wavevectors, with the long-ranged forces of the Born charges. A mode's diffusivity sums its couplings to the others by the heat flux, and we gave that sum's delta function a Gaussian's standard deviation of 1.5 meV, which is four spacings of the lower half of the modes. The modes have Bose–Einstein statistics, and the structure is frozen at every temperature. Anharmonicity, the long free paths of sound waves, any electrons' heat and a film's interfaces are left out.", "known_error": "It usually reads low, and it failed its check on films. For about 55 bulk oxide glasses at room temperature, it gave a median 0.8 of the measured value, and 0.65 to 1.1 for eight in ten. About a quarter of those were measured as diffusivities, which we multiplied by our own heat capacities. For 19 oxide and nitride films the median was 0.8 too, but that range was 0.5 to 1.6, and it predicted the changes between one laboratory's films no better than assuming none. In–Zn and In–Ga–Zn oxides read 0.45 to 0.75, and no oxide of Hf or Zr could be checked. Other temperatures are nearly unchecked, and the cold values can be much lower still, as Si₃N₄'s was at 100 K.", "at_300_k_w_per_m_k": 1.0, "along_x_y_and_z_at_300_k_w_per_m_k": [1.0, 0.975, 1.03], "by_temperature_w_per_m_k": {"100 K": 0.435, "150 K": 0.647, "200 K": 0.801, "250 K": 0.915, "300 K": 1.0, "400 K": 1.12, "500 K": 1.19, "600 K": 1.24}}, "dielectric_response": {"method": "Perturbation theory in r²SCAN+rVV10 by our DFT code, on a shifted 2×2×2 mesh, with the ions' part from the harmonic modes at Γ. One soft mode can dominate that part in a cell.", "known_error": "These weren't themselves checked against measurements. In 356 oxide cells both constants were a median 2% above those of a method in VASP, whose static constant erred by about 25% against measured oxides. That one was 1.6 to 1.8 times too high for five of nine films with much La or Zr, and only 0.4 to 0.6 of the four highest measured constants, those of Nb₂O₅, SrTa₂O₆, LaLuO₃ and a bismuth borate.", "electronic_dielectric_constant": 2.67, "static_dielectric_constant": 6.24, "mean_born_charges_e": {"Al": 2.68, "N": -2.08, "O": -1.75, "Si": 3.12}}, "run_times": ["r²SCAN+rVV10 relaxation, perturbation theory with a field and Allen–Feldman sums in our DFT code (102 atoms): 454 s on 16 vCPUs (AMD EPYC)."]}